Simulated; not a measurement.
{"formula": "La3Cu3As4", "space_group": "I-43d", "property": "refractive index and optical absorption", "method": {"name": "r²SCAN by independent particles, moved to HSE06's gap, without excitons, local fields, phonons or spin–orbit coupling", "program": "dft", "known_error": "In our tests on 54 crystals with direct gaps over 1.2 eV, it missed the refractive index measured below the gap by 3% on average, while Abbe numbers were about a quarter too high, and absorption near the edge was often only half the measured."}, "notes": ["r²SCAN misplaces the f levels of La, so the transitions from or to them are unreliable.", "The onsets share the error of HSE06's gap. In our tests on 80 compounds of Cu or Ag, HSE06 missed the measured gap by 0.35 eV on average, and was usually too narrow."], "caution": "Some of these results are doubtful; see the notes after them.", "values": {"refractive_index_at_long_wavelengths": 4.08, "electronic_permittivity": 16.7, "refractive_index_at_589_nm": 4.9, "abbe_number": null, "onset_of_direct_absorption_at_1_per_μm_eV": 1.11, "onset_above_band_gap_eV": 0.2, "onset_of_direct_absorption_at_10_per_μm_eV": 1.61, "direct_absorption_at_589_nm_per_μm": 45, "efficiency_of_an_ideal_solar_cell_0.5_μm_thick_by_direct_absorption_percent": 25.7}, "structure": {"cell": {"a": 9.44}, "sites": [["La", "12a", 0.375, 0, 0.25], ["Cu", "12b", 0.875, 0, 0.25], ["As", "16c", 0.0751, 0.0751, 0.0751]], "relaxed_in": "r²SCAN", "starting_structure": "a calculated one from the Open Quantum Materials Database"}, "ground_state": {"method": "r²SCAN", "program": "dft", "energy_above_hull_meV_per_atom": 106, "magnetic_order": "none"}, "notes_on_the_results": {"notes": ["Every transition is moved up by 0.19 eV, which makes the least direct gap 0.91 eV, as in HSE06. That is also its band gap.", "The transition across r²SCAN's least direct gap, at Γ, is weak: its Kane energy 2|p|²/m is 0.36 eV, as a mean over polarisations. Several states lie at each end, and the Kane energy is summed over those at one end. The first transition at that point whose mean Kane energy is 1 eV or more lies 0.57 eV higher.", "Up to 8 eV, the mean ε₂, smoothed by 0.1 eV, has peaks of 22 at 2.3 eV and 20 at 3.1 eV.", "Light of 589 nm lies above the direct gap, so the index there is the real part of a complex one, which we haven't tested and which can change fast with the wavelength. The index doesn't rise from 656 nm to 486, where it is 5.40 and 4.09, so it has no Abbe number.", "Sunlight (AM1.5G) offers 52.1 mA/cm² above the band gap of 0.91 eV, of which a film 500 nm thick on a mirror, with no reflection at its front, absorbs 45.0. With only the radiative loss of a perfect absorber with that gap, a film's efficiency would be 25.7%.", "Spin–orbit coupling, which is left out, narrows the band gap by 0.05 eV, and may move the onsets by as much.", "The remaining notes are on the crystal's structure and ground state.", "At its size, the gap in r²SCAN is typically 20 to 40% too narrow, by our tests, and can be under half the real one."]}, "run_times": {"this_property": ["HSE06 single point (20 atoms, 32 k-points): 43 s on 16 vCPUs (AMD EPYC).", "r²SCAN single point with independent-particle optics (20 atoms, 5×5×5 k-mesh, 302 bands, k·p interpolation between the k-points): 80 s on 4 vCPUs (AMD EPYC).", "r²SCAN single point with independent-particle optics (20 atoms, 5×5×5 k-mesh, 1 k-point for the optics, 101 empty bands): 36 s on 4 vCPUs (AMD EPYC).", "Together these used 19 vCPU-minutes."]}}